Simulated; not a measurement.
{"case": "P in place of Si at the interface of SiO₂ on Si(001), model with a dimer", "method": "The results below are calculated by density functional theory, and not measured. Each follows the name of its functional. The learned potential PET-MAD relaxed 277 starting structures. From its lowest and displacements of the best, r²SCAN in our DFT code (PAW, 500 eV, Gaussian smearing of 0.1 eV) relaxed 29 to 0.02 eV/Å on a shifted 3×3 k-mesh, and gave the listed sites' values on 6×6. The slab has a dipole correction. Its two ends are held, at the distance that PET-MAD's relaxation or else the clean cell gave, unless r²SCAN's stress across it was over 0.3 GPa and so reset that. HSE06, also in our DFT code, ran on the whole cell at r²SCAN's structures. Its value is its difference from r²SCAN on 3×3, added to r²SCAN's. Taking that on 2×2 instead moves the energies and shifts that are given by up to 0.08 eV. For the lower density, only each region's lowest site, and any undistorted rival of a distorted one, were relaxed again by r²SCAN in a wider cell, with spin where they had it and values on 3×3. The meshes leave a change of under about 0.03 eV between the densities unresolved. A site has spin only where a moment is given, but HSE06 also allows it on the others that have no wide gap. Nothing has spin–orbit coupling.", "check_against_measurements": "This method failed its check against measurements: at Si/SiO₂, r²SCAN missed six segregation energies from silicon's interior by 0.46 eV (root mean square), binding all five donors and acceptors 0.4 to 0.5 eV too weakly, and HSE06 did no better. Four energies that involve the oxide's interior put the dopant 2.5 to 4.6 eV too high there, and five potential steps missed measured changes in the band offset, mostly at unknown densities of dopant, by 1.06 eV, against 0.64 eV for guessing no change. No measurement tested the offsets themselves, which site is lowest, or any interface but SiO₂ on Si and on SiC.", "numerical_checks": "In 13 cases at insulators, r²SCAN single points in VASP came within 0.06 eV of our DFT code's for one segregation energy each and any shift, and a finer k-mesh moved those by up to 0.03 eV. A longer search found one lower site for that energy, of N by 0.18 eV, and a form of Se in Si that only a dense sheet can take.", "limits": "This is one ordered interface at 0 K, with one dopant atom in each cell. It has no steps, dislocations, vacancies, clusters or second phases, which can dominate a real sample, and nothing tests whether so much of the dopant would dissolve.", "interface": "Calculated figures here are r²SCAN's, unless another method is named. The slab has 29 Å of Si(001), at r²SCAN's lattice constant (a = 5.444 Å), under 14 Å of SiO₂. The oxide is one small network of SiO₄ tetrahedra, of about 2.2 g/cm³ on average, which stands in for the glass but repeats with the cell. The middle of its widest cage is about 2.9 Å from the nearest atom. No bond dangles, and hydrogen closes both outer faces. The cell has four Si atoms that bond both to O and to the semiconductor, with which they are counted. They lie in one plane, and of them two have one O neighbour and two have two O neighbours. One O atom bridges two of them. Two of them form a dimer. It is from 288 networks that were annealed by switching bonds under a model of springs. Of the denser ones with this bonding, the learned potential PET-MAD picked and annealed four of low energy, and r²SCAN's energies chose among those. A real interface has many local structures, and this is only one. It was relaxed in r²SCAN with its top free, and its outer atoms at both ends are held from then on. Two dozen coolings of 3 ps with PET-MAD, which began at 700 to 1900 K, all returned to it.", "definitions": "The segregation energy is that of the cell with P on the lowest site found at the interface, less that with it on the lowest found in one side's interior, both in place of Si. It is negative where the dopant prefers the interface, which reaches from about 3.9 Å under the boundary to 4.0 Å over it. The boundary is the height at which Si, below, meets SiO₂. The energies in sites count from that lowest site at the interface. Every cell is neutral and has one dopant, so in an interior too the dopants form a sheet. Its carriers can pass to the other side, 1 to 2 nm away, so that reference isn't a bulk crystal's at a set Fermi level. The shift, or potential step, is the rise that the dopant gives to the bands of SiO₂ against those of Si, from the electrostatic potential at each side's deep atoms. P was also tried in place of O or as an interstitial, with DFT only where the potential put that near the lowest. Sites that replace different atoms are compared at the chemical potentials that the crystals Si and SiO₂ set, which is the oxygen-poor limit, with silica or germania in the quartz form.", "warnings": ["Some of these results are doubtful; see the notes after them."], "dopant_density_in_1e14_per_cm2": 1.69, "segregation_energy_eV": {"from the interior of Si": {"r2SCAN": -0.27, "HSE06": -0.26}, "from the interior of SiO₂": {"r2SCAN": null, "HSE06": null}}, "potential_step_eV": {"r2SCAN": -0.43, "HSE06": -0.4}, "lowest_site_at_the_interface": {"relaxed_in": "r2SCAN", "place": "the second atomic layer of Si", "sort": "in place of Si", "height_over_the_boundary_A": -2.0, "neighbours": "4 Si at 2.29 to 2.34 Å", "replaces_atom": 5}, "partition_energy_eV": {"inside SiO₂ less inside Si": {"r2SCAN": null, "HSE06": null}}, "at_a_lower_density_in_r2SCAN": {"dopant_density_in_1e14_per_cm2": 0.84, "segregation_energy_eV": {"from the interior of Si": -0.31, "from the interior of SiO₂": null}, "potential_step_eV": -0.28, "neighbours_at_the_interface": "4 Si at 2.30 to 2.35 Å"}, "sites": [{"relaxed_in": "r2SCAN", "place": "the interior of Si", "sort": "in place of Si", "height_over_the_boundary_A": -12.8, "neighbours": "4 Si at 2.36 Å", "replaces_atom": 37, "counts_as_the_interface": false, "energy_eV": {"r2SCAN": 0.27, "HSE06": 0.26}}, {"relaxed_in": "r2SCAN", "place": "the sixth atomic layer of Si", "sort": "in place of Si", "height_over_the_boundary_A": -7.4, "neighbours": "4 Si at 2.35 to 2.37 Å", "replaces_atom": 24, "counts_as_the_interface": false, "energy_eV": {"r2SCAN": 0.28}, "raises_the_upper_ends_levels_against_the_lowers_by_eV": {"r2SCAN": -0.2}}, {"relaxed_in": "r2SCAN", "place": "the third atomic layer of Si", "sort": "in place of Si", "height_over_the_boundary_A": -3.4, "neighbours": "4 Si at 2.33 to 2.35 Å", "replaces_atom": 11, "counts_as_the_interface": true, "energy_eV": {"r2SCAN": 0.22}, "potential_step_eV": {"r2SCAN": -0.28}}, {"relaxed_in": "r2SCAN", "place": "the second atomic layer of Si", "sort": "in place of Si", "height_over_the_boundary_A": -2.0, "neighbours": "4 Si at 2.29 to 2.34 Å", "replaces_atom": 5, "counts_as_the_interface": true, "energy_eV": {"r2SCAN": 0.0, "HSE06": 0.0}, "potential_step_eV": {"r2SCAN": -0.43, "HSE06": -0.4}}, {"relaxed_in": "r2SCAN", "place": "the second atomic layer of Si", "sort": "in place of Si", "height_over_the_boundary_A": -2.0, "neighbours": "4 Si at 2.32 to 2.35 Å", "replaces_atom": 7, "counts_as_the_interface": true, "energy_eV": {"r2SCAN": 0.04, "HSE06": 0.04}, "potential_step_eV": {"r2SCAN": -0.43, "HSE06": -0.41}}, {"relaxed_in": "r2SCAN", "place": "the second atomic layer of Si", "sort": "in place of Si", "height_over_the_boundary_A": -1.9, "neighbours": "4 Si at 2.33 to 2.36 Å", "replaces_atom": 8, "counts_as_the_interface": true, "energy_eV": {"r2SCAN": 0.1}, "potential_step_eV": {"r2SCAN": -0.48}}, {"relaxed_in": "r2SCAN", "place": "the second atomic layer of Si", "sort": "in place of Si", "height_over_the_boundary_A": -1.9, "neighbours": "4 Si at 2.33 to 2.39 Å", "replaces_atom": 6, "counts_as_the_interface": true, "energy_eV": {"r2SCAN": 0.15}, "potential_step_eV": {"r2SCAN": -0.45}}, {"relaxed_in": "r2SCAN", "place": "the first atomic layer of Si", "sort": "in place of Si", "height_over_the_boundary_A": -0.9, "neighbours": "1 O at 1.65 Å and 3 Si at 2.30 to 2.37 Å", "replaces_atom": 1, "counts_as_the_interface": true, "energy_eV": {"r2SCAN": 1.16}, "potential_step_eV": {"r2SCAN": -0.53}}, {"relaxed_in": "r2SCAN", "place": "the interior of SiO₂", "sort": "in place of Si", "height_over_the_boundary_A": 6.6, "neighbours": "4 O at 1.62 to 1.65 Å", "replaces_atom": 104, "moment_muB": {"r2SCAN": 1.0}, "counts_as_the_interface": false, "energy_eV": {"r2SCAN": 4.96}, "raises_the_upper_ends_levels_against_the_lowers_by_eV": {"r2SCAN": -0.32}}, {"relaxed_in": "r2SCAN", "place": "the interior of SiO₂", "sort": "in place of Si", "height_over_the_boundary_A": 6.7, "neighbours": "4 O at 1.59 to 1.70 Å", "replaces_atom": 104, "moment_muB": {"r2SCAN": 1.0}, "counts_as_the_interface": false, "energy_eV": {"r2SCAN": 4.94, "HSE06": 4.82}}, {"relaxed_in": "r2SCAN", "place": "the interior of SiO₂", "sort": "in place of O", "height_over_the_boundary_A": 7.3, "neighbours": "2 Si at 2.20 to 2.21 Å", "replaces_atom": 121, "moved_off_that_site_A": 1.0, "moment_muB": {"r2SCAN": 1.0}, "counts_as_the_interface": false, "energy_eV": {"r2SCAN": 1.59}}, {"relaxed_in": "r2SCAN", "place": "the interior of SiO₂", "sort": "in place of O", "height_over_the_boundary_A": 9.4, "neighbours": "2 Si at 2.20 Å", "replaces_atom": 152, "moved_off_that_site_A": 0.9, "moment_muB": {"r2SCAN": 1.0}, "counts_as_the_interface": false, "energy_eV": {"r2SCAN": 1.66}}], "change_in_an_electrons_potential_energy": {"about": "In r²SCAN, with the dopant on that lowest site: the median over the other atoms in slices of 4 Å, against the deep atoms of Si.", "height_over_the_boundary_A": [-29, -26, -22, -18, -14, -10, -6, -2, 2, 6, 10, 13], "eV": [0.01, 0.01, 0.0, -0.01, -0.04, -0.11, -0.23, -0.42, -0.45, -0.43, -0.43, -0.43]}, "why_null": ["For r²SCAN's segregation energy from SiO₂, HSE06's segregation energy from SiO₂, r²SCAN's partition energy, HSE06's partition energy and the lower density's energy from SiO₂: such values for the interior of SiO₂ missed measurements by 2.5 eV or more, so the calculated energies in the oxide are given only in sites."], "structures": {"about": "Cartesian positions in Å, both relaxed in r²SCAN. The doped one has the lowest site at the interface, and began from PET-MAD's relaxed structure. Atoms count from 1.", "cell": [[7.6995, 0.0, 0.0], [0.0, 7.6995, 0.0], [0.0, 0.0, 58.105]], "boundary_z": 36.54, "held_atoms": [81, 82, 83, 84, 85, 86, 87, 88, 89, 90, 91, 92, 93, 94, 95, 96, 98, 99, 109, 112, 116, 117, 118, 119, 120, 128, 148, 150, 154, 157], "clean": ["Si 3.830 1.263 35.809", "Si 3.922 6.500 35.862", "Si 7.615 1.590 35.903", "Si 0.097 6.150 36.073", "Si 5.727 1.867 34.569", "Si 5.851 5.806 34.713", "Si 1.895 1.874 34.628", "Si 1.983 5.842 34.683", "Si 5.769 3.874 33.346", "Si 5.833 7.651 33.209", "Si 1.900 7.689 33.209", "Si 1.948 3.868 33.367", "Si 3.854 3.864 31.965", "Si 3.865 7.675 31.903", "Si 0.016 7.686 31.830", "Si 0.014 3.861 31.989", "Si 3.871 1.935 30.589", "Si 3.849 5.754 30.554", "Si 0.018 1.961 30.566", "Si 0.008 5.734 30.543", "Si 5.786 1.942 29.212", "Si 5.777 5.752 29.196", "Si 1.948 1.938 29.214", "Si 1.933 5.751 29.187", "Si 5.779 3.843 27.824", "Si 5.786 0.001 27.861", "Si 1.934 0.001 27.857", "Si 1.942 3.838 27.823", "Si 3.860 3.843 26.462", "Si 3.860 0.000 26.494", "Si 0.009 0.000 26.492", "Si 0.010 3.842 26.474", "Si 3.859 1.914 25.115", "Si 3.860 5.779 25.120", "Si 0.007 1.916 25.118", "Si 0.010 5.775 25.125", "Si 5.783 1.917 23.755", "Si 5.785 5.775 23.761", "Si 1.932 1.917 23.757", "Si 1.933 5.776 23.761", "Si 5.782 3.848 22.401", "Si 5.784 7.695 22.393", "Si 1.931 7.696 22.394", "Si 1.932 3.848 22.402", "Si 3.857 3.848 21.040", "Si 3.857 7.696 21.035", "Si 0.007 7.696 21.033", "Si 0.007 3.848 21.040", "Si 3.856 1.923 19.677", "Si 3.856 5.771 19.675", "Si 0.006 1.924 19.676", "Si 0.006 5.770 19.675", "Si 5.780 1.924 18.315", "Si 5.780 5.772 18.315", "Si 1.931 1.924 18.315", "Si 1.931 5.772 18.314", "Si 5.779 3.848 16.953", "Si 5.779 7.698 16.955", "Si 1.930 7.698 16.955", "Si 1.930 3.848 16.953", "Si 3.854 3.848 15.593", "Si 3.854 7.698 15.594", "Si 0.004 7.698 15.594", "Si 0.004 3.848 15.593", "Si 3.853 1.923 14.232", "Si 3.853 5.774 14.233", "Si 0.003 1.923 14.233", "Si 0.003 5.774 14.233", "Si 5.778 1.924 12.872", "Si 5.778 5.774 12.872", "Si 1.928 1.924 12.872", "Si 1.928 5.774 12.872", "Si 5.777 3.849 11.512", "Si 5.777 7.699 11.512", "Si 1.927 7.699 11.512", "Si 1.927 3.849 11.512", "Si 3.851 3.850 10.153", "Si 3.851 7.699 10.153", "Si 0.002 7.699 10.153", "Si 0.002 3.850 10.153", "Si 3.850 1.925 8.796", "Si 3.850 5.775 8.796", "Si 0.000 1.925 8.796", "Si 0.000 5.775 8.796", "Si 5.775 1.925 7.435", "Si 5.775 5.775 7.435", "Si 1.925 1.925 7.435", "Si 1.925 5.775 7.435", "H 5.775 0.771 6.500", "H 5.775 3.079 6.500", "H 5.775 6.929 6.500", "H 5.775 4.621 6.500", "H 1.925 3.079 6.500", "H 1.925 0.771 6.500", "H 1.925 4.621 6.500", "H 1.925 6.929 6.500", "Si 1.109 3.950 45.165", "Si 5.437 2.076 50.558", "Si 6.949 4.697 50.034", "Si 6.083 6.039 40.873", "Si 1.454 1.525 43.105", "Si 0.910 3.079 47.998", "Si 0.794 5.236 39.064", "Si 4.507 4.910 42.997", "Si 0.337 2.248 38.774", "Si 6.511 1.343 41.305", "Si 6.026 1.675 47.496", "Si 2.618 6.668 44.415", "Si 4.145 6.074 49.707", "Si 3.233 1.539 38.738", "Si 3.758 6.263 38.941", "Si 2.687 3.305 50.398", "Si 4.495 6.831 46.813", "Si 5.667 4.126 45.659", "Si 3.756 2.657 41.415", "H 1.689 3.427 51.462", "H 5.934 0.977 51.385", "H 3.866 7.063 50.750", "H 0.195 5.395 50.906", "O 5.722 5.689 49.702", "O 1.626 0.108 43.859", "O 2.267 5.815 39.336", "O 0.057 1.557 42.300", "O 5.256 5.469 46.432", "O 1.645 3.619 46.664", "O 5.381 2.872 46.626", "O 0.824 3.659 39.358", "O 6.391 3.371 50.792", "O 7.639 1.843 47.582", "O 3.809 6.324 43.363", "O 2.680 1.639 42.053", "O 7.213 4.153 45.229", "O 4.766 4.022 44.323", "O 5.286 2.279 41.771", "O 5.909 5.144 42.211", "O 3.597 2.680 39.808", "O 7.659 0.040 36.420", "O 3.922 0.153 39.166", "O 1.478 2.738 44.167", "O 6.929 1.640 39.766", "O 3.807 1.986 37.297", "O 3.997 5.891 37.389", "O 3.793 6.695 48.260", "O 3.478 4.116 42.036", "O 7.508 5.894 40.150", "O 7.686 4.257 48.649", "O 0.274 5.459 37.543", "O 3.237 4.766 49.974", "O 4.905 5.593 39.848", "O 2.010 2.610 49.087", "O 5.631 0.280 46.811", "O 3.315 7.191 45.774", "O 7.456 2.463 37.278", "O 3.904 2.405 50.969", "O 5.945 7.550 41.372", "O 1.779 5.318 44.667", "O 5.423 1.689 48.990", "O 1.633 1.280 38.684"], "doped": ["Si 3.829 1.191 35.798", "Si 3.922 6.478 35.900", "Si 7.642 1.605 35.897", "Si 0.094 6.160 36.113", "P 5.739 1.816 34.634", "Si 5.850 5.757 34.804", "Si 1.910 1.864 34.652", "Si 1.980 5.856 34.748", "Si 5.779 3.817 33.422", "Si 5.823 7.618 33.288", "Si 1.910 7.677 33.264", "Si 1.952 3.874 33.444", "Si 3.856 3.830 32.041", "Si 3.867 7.679 31.981", "Si 0.015 7.689 31.908", "Si 0.024 3.823 32.072", "Si 3.878 1.924 30.647", "Si 3.879 5.736 30.647", "Si 0.021 1.944 30.628", "Si -0.007 5.721 30.640", "Si 5.792 1.934 29.276", "Si 5.784 5.739 29.268", "Si 1.952 1.923 29.283", "Si 1.939 5.739 29.298", "Si 5.785 3.835 27.892", "Si 5.793 -0.012 27.934", "Si 1.939 -0.021 27.943", "Si 1.948 3.835 27.910", "Si 3.861 3.838 26.537", "Si 3.864 -0.014 26.571", "Si 0.018 -0.014 26.568", "Si 0.020 3.836 26.548", "Si 3.861 1.904 25.193", "Si 3.864 5.770 25.191", "Si 0.017 1.906 25.195", "Si 0.017 5.766 25.195", "Si 5.789 1.909 23.834", "Si 5.790 5.767 23.832", "Si 1.938 1.909 23.829", "Si 1.939 5.768 23.829", "Si 5.787 3.838 22.473", "Si 5.788 7.689 22.465", "Si 1.936 7.689 22.462", "Si 1.938 3.839 22.471", "Si 3.862 3.841 21.108", "Si 3.863 7.690 21.103", "Si 0.011 7.691 21.101", "Si 0.012 3.841 21.108", "Si 3.860 1.917 19.742", "Si 3.861 5.765 19.742", "Si 0.010 1.918 19.742", "Si 0.010 5.765 19.742", "Si 5.784 1.919 18.379", "Si 5.784 5.767 18.379", "Si 1.935 1.919 18.379", "Si 1.935 5.767 18.380", "Si 5.782 3.843 17.015", "Si 5.783 7.693 17.017", "Si 1.933 7.693 17.017", "Si 1.933 3.843 17.016", "Si 3.857 3.845 15.653", "Si 3.857 7.695 15.654", "Si 0.007 7.695 15.654", "Si 0.007 3.845 15.653", "Si 3.855 1.920 14.291", "Si 3.855 5.771 14.291", "Si 0.006 1.920 14.291", "Si 0.006 5.771 14.291", "Si 5.779 1.922 12.928", "Si 5.779 5.772 12.928", "Si 1.930 1.922 12.928", "Si 1.930 5.772 12.928", "Si 5.778 3.848 11.566", "Si 5.778 7.697 11.566", "Si 1.928 7.697 11.566", "Si 1.928 3.848 11.566", "Si 3.852 3.850 10.205", "Si 3.852 7.699 10.205", "Si 0.002 7.699 10.205", "Si 0.002 3.850 10.205", "Si 3.850 1.925 8.845", "Si 3.850 5.775 8.845", "Si 0.000 1.925 8.845", "Si 0.000 5.775 8.845", "Si 5.775 1.925 7.484", "Si 5.775 5.775 7.484", "Si 1.925 1.925 7.484", "Si 1.925 5.775 7.484", "H 5.775 0.771 6.549", "H 5.775 3.079 6.549", "H 5.775 6.929 6.549", "H 5.775 4.621 6.549", "H 1.925 3.079 6.549", "H 1.925 0.771 6.549", "H 1.925 4.621 6.549", "H 1.925 6.929 6.549", "Si 1.101 3.966 45.159", "Si 5.437 2.076 50.558", "Si 6.949 4.697 50.034", "Si 6.101 6.061 40.917", "Si 1.484 1.562 43.086", "Si 0.910 3.082 47.996", "Si 0.812 5.259 39.113", "Si 4.494 4.916 43.005", "Si 0.353 2.268 38.735", "Si 6.547 1.367 41.281", "Si 6.025 1.675 47.496", "Si 2.603 6.691 44.420", "Si 4.145 6.074 49.707", "Si 3.271 1.558 38.691", "Si 3.769 6.275 38.975", "Si 2.687 3.305 50.398", "Si 4.497 6.832 46.811", "Si 5.656 4.120 45.655", "Si 3.780 2.677 41.377", "H 1.689 3.427 51.462", "H 5.934 0.977 51.385", "H 3.866 7.063 50.750", "H 0.195 5.395 50.906", "O 5.722 5.689 49.702", "O 1.637 0.149 43.856", "O 2.286 5.826 39.403", "O 0.091 1.605 42.274", "O 5.255 5.470 46.424", "O 1.637 3.626 46.658", "O 5.372 2.870 46.628", "O 0.826 3.670 39.346", "O 6.391 3.371 50.792", "O 7.638 1.847 47.580", "O 3.783 6.324 43.367", "O 2.716 1.655 42.035", "O 7.200 4.128 45.214", "O 4.739 4.017 44.328", "O 5.321 2.319 41.710", "O 5.911 5.174 42.257", "O 3.605 2.703 39.769", "O 7.568 0.061 36.398", "O 3.920 0.171 39.172", "O 1.510 2.781 44.143", "O 6.978 1.613 39.734", "O 3.908 1.968 37.259", "O 3.993 5.869 37.433", "O 3.795 6.693 48.258", "O 3.493 4.129 42.011", "O 7.536 5.887 40.225", "O 7.687 4.258 48.650", "O 0.282 5.535 37.609", "O 3.237 4.766 49.974", "O 4.930 5.626 39.882", "O 2.010 2.610 49.087", "O 5.635 0.278 46.812", "O 3.316 7.202 45.776", "O 7.428 2.496 37.249", "O 3.904 2.405 50.969", "O 5.974 7.580 41.396", "O 1.737 5.360 44.684", "O 5.423 1.689 48.990", "O 1.667 1.331 38.578"]}, "notes_on_the_results": {"warnings": ["The doped cell has a partly filled band. So its step includes the band bending in Si by any carriers that balance the dopant's charge, and isn't a change in the band offset."]}, "run_times": ["r²SCAN relaxation in our DFT code, 37 runs (158 to 316 atoms): 87 to 1,399 s each on 16 vCPUs (AMD EPYC, Intel Xeon).", "search of the dopant's sites with the learned potential PET-MAD (158 atoms): 799 s on 16 vCPUs (AMD EPYC).", "r²SCAN single point in our DFT code, 28 runs (2 to 316 atoms): 4 to 364 s each on 16 vCPUs (AMD EPYC).", "r²SCAN single point in our DFT code, 5 runs (158 to 316 atoms): 263 to 398 s each on 32 vCPUs (AMD EPYC).", "HSE06 single point in our DFT code, 6 runs (158 atoms): 99 to 468 s each on 16 vCPUs (AMD EPYC).", "HSE06 single point in our DFT code, 4 runs (158 atoms): 280 to 335 s each on 32 vCPUs (AMD EPYC).", "r²SCAN relaxation in our DFT code (316 atoms): 464 s on 32 vCPUs (AMD EPYC).", "r²SCAN band edges of a bulk crystal in our DFT code, 2 runs (2 atoms): 4 to 5 s each on 16 vCPUs (AMD EPYC).", "HSE06 band edges of a bulk crystal in our DFT code (2 atoms): 6 s on 16 vCPUs (AMD EPYC)."]}